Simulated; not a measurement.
{"formula": "YScMgAl", "space_group": "F-43m", "property": "orbital make-up of the electronic states", "method": {"name": "r²SCAN, with Löwdin's projections of the states", "program": "our DFT code", "known_error": "In our tests on 61 crystals, our DFT code and VASP agreed within 0.05 eV on a centre and 1 point on a share nine times in ten, but another choice of orbitals often changes a share by 10 to 60% of itself, and typically moves a centre by 0.1 eV, or by 0.3 for an early metal's d and 0.7 for a metal's p."}, "notes": ["Our DFT code projects the states on free atoms' orbitals, made orthogonal by Löwdin's method, and our own script averages over energy, so counts and shares are approximate.", "A shell's centre is the mean energy of the middle 80% of its filled states, over all its element's atoms, and its marks are the means around their 10% and 90% points. Its count includes its share of the bonds, so a formally empty shell has one too.", "Energies are from the Fermi level, and states are counted down to −17 eV. A shell may have gaps between its marks, so its centre is a mean and needn't be a level. Weight in a distant band can pull a mark far out, and the centre too.", "Densities of states are of both spins, and are converged to about 5%, except beside narrow peaks and in dips. Those at the Fermi level are averaged over about 0.1 eV, so beside a steep edge they take in its tail.", "The rest of the states lies in shells that aren't named, such as most elements' outer s, or in no orbital, as between the atoms. Most metals' empty p shells aren't projected on, so their neighbours' counts and shares take in part of that weight.", "The d shells of Y and Sc are wide enough to take in part of the neighbours' states, so their weight in the filled states and at the Fermi level can be too high."], "structure": {"cell": {"a": 7.151}, "sites": [["Y", "4a", 0, 0, 0], ["Sc", "4b", 0.5, 0.5, 0.5], ["Mg", "4c", 0.25, 0.25, 0.25], ["Al", "4d", 0.75, 0.75, 0.75]], "relaxed_in": "r²SCAN", "starting_structure": "a calculated one from the Alexandria database"}, "values": {"filled_shells": {"Y 4d": {"electrons_per_atom": 2.6, "centre_eV": -1.63, "lower_mark_eV": -4.0, "upper_mark_eV": -0.3}, "Sc 3d": {"electrons_per_atom": 1.9, "centre_eV": -1.19, "lower_mark_eV": -3.5, "upper_mark_eV": -0.2}, "Al 3p": {"electrons_per_atom": 2.8, "centre_eV": -1.95, "lower_mark_eV": -3.8, "upper_mark_eV": -0.8}}, "states_at_the_fermi_level_per_eV_per_atom": 0.59, "mean_states_per_eV_per_atom_in_ranges_from_the_fermi_level": {"−1.5 to 0 eV": 0.68, "−0.3 to 0 eV": 0.7, "0 to 0.3 eV": 0.58, "0 to 1.5 eV": 0.9}, "shares_at_the_fermi_level_percent": {"Sc 3d": 46, "Y 4d": 36, "Al 3p": 3, "the rest": 15}, "states_at_the_fermi_level_per_eV_per_atom_of_its_element": {"Y 4d": 0.87, "Sc 3d": 1.08, "Al 3p": 0.072}}, "ground_state": {"method": "r²SCAN", "program": "our DFT code", "energy_above_hull_meV_per_atom": 15, "magnetic_order": "none"}, "notes_on_the_results": {"notes": ["Within 1.5 eV of the Fermi level the density of states, per eV and atom and averaged over about 0.1 eV, is highest (1.87) at +1.45 eV. Within 1.5 eV of the Fermi level it is lowest (0.49) at −0.45 eV."]}, "run_times": {"this_property": ["Our DFT code, r²SCAN single point with density of states (4 atoms, 9×9×9 k-mesh, 16×16×16 k-mesh for the density of states): 17 s on 4 vCPUs (AMD EPYC)."]}}